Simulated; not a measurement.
{"formula": "Ag2PbIrCl8", "space_group": "P2/m", "property": "Mössbauer parameters", "of": {"nucleus": "193Ir"}, "method": {"name": "r²SCAN+rVV10", "program": "dft", "known_error": "These runs use the DFT code's usual PAW data, as the ground state did."}, "notes": ["The hyperfine field rests on the calculated magnetic order, leaves out its orbital and dipolar parts, which can be as large, and isn't given as a value. It has hardly been tested at this nucleus, and may be several times off.", "Spin–orbit coupling is left out, which can move the gradients at and beside Pb and Ir. In our tests it moved some heavy elements' by next to nothing, and Bi's in Bi₂Se₃ by over half.", "The gradients are those of the magnetic state, whose order, uneven filling of the orbitals or slight distortion can give a site a gradient or an asymmetry that the structure's symmetry forbids.", "The gradient at Ir depends on how its open d shell is filled, which spin–orbit coupling, left out here, can change. In our tests on four salts of Fe with nearly degenerate d orbitals, the splittings were mostly 1.6 to 3 times too large.", "The remaining notes are on the crystal's structure and ground state.", "Without a U, r²SCAN+rVV10 can turn an insulating oxide or halide with moments into a metal.", "r²SCAN+rVV10 can give a metal moments that are too large, or that the real one lacks, and can choose the wrong order."], "caution": "The crystal's structure or ground state is in some doubt; see the notes after the results.", "values": {"sites": {"Ir": {"isomer_shift_mm_per_s": -1.49, "quadrupole_splitting_mm_per_s": -0.61, "Vzz_1e21_V_per_m2": -3.95, "asymmetry": 0.16, "Vzz_axis": "towards a neighbouring Cl", "contact_hyperfine_field_T": null}}}, "structure": {"cell": {"a": 5.891, "b": 7.994, "c": 6.649, "beta": 112.76}, "sites": [["Ag", "2i", 0, 0.2467, 0], ["Pb", "1c", 0, 0, 0.5], ["Ir", "1f", 0, 0.5, 0.5], ["Cl", "2m", 0.2748, 0, 0.2248], ["Cl", "2n", 0.2141, 0.5, 0.2723], ["Cl", "4o", 0.2646, 0.2959, 0.7231]], "relaxed_in": "r²SCAN+rVV10", "starting_structure": "a calculated one from the Alexandria database"}, "ground_state": {"method": "r²SCAN+rVV10", "program": "dft", "energy_above_hull_meV_per_atom": 36, "magnetic_order": "ferromagnetic", "kind_of_order_is_decided_in_this_method": false}, "notes_on_the_results": {"notes": ["The parameters are for atoms at rest. Velocities are for the γ ray of 73 keV. The splitting has the sign of eQVzz, for the ground level's tabulated quadrupole moment Q of +751 mb (Stone, IAEA, INDC(NDS)-0833, 2021).", "At Ir the calculation gives a contact hyperfine field of −8.5 T, counted as positive along the crystal's net spin moment.", "By Löwdin's projections in the DFT code, Ir's d orbitals hold 7.55 electrons, and dxy + dx²−y² − (dxz + dyz)/2 − dz² is +0.01, with z along the axis of Vzz. These counts move charge from anions to cations, so they compare only between sites with like neighbours, and to about 0.03 electron. A positive imbalance makes Vzz more positive, but uneven p orbitals, which aren't counted, often outweigh it.", "The isomer shift is against Ir metal, from the density at the nucleus by a straight line that is fitted to the measured shifts of 7 sites. So few sites make the known error itself unsure, and five of them are complex ions, which we calculated in salts of our own choice.", "The remaining notes are on the crystal's structure and ground state.", "The magnetic order is undecided, since the lowest states are too close to rank with confidence.", "The ground state's Fermi level lies about 0.3 eV below a gap of about 1.7 eV, with 1 hole between them for every 12 atoms.", "Spin–orbit coupling takes the ground state's largest spin moment from 0.21 to 0.08 μB."]}, "run_times": {"this_property": ["r²SCAN+rVV10 single point with electric field gradients (12 atoms, 648 k-points, spin-polarised): 49 s on 16 vCPUs (Intel Xeon).", "r²SCAN+rVV10 single point with electric field gradients on a coarser k-mesh as a check (12 atoms, 350 k-points, spin-polarised): 48 s on 16 vCPUs (Intel Xeon).", "r²SCAN+rVV10 single point (12 atoms, 350 k-points, spin-polarised): 97 s on 16 vCPUs (Intel Xeon).", "Together these used 52 vCPU-minutes."]}}